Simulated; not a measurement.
{"material": "amorphous Ta₃₃Nb₃₀Ti₂₅Ga₁₂ oxide", "nominal_atomic_percent": {"Ga": 3.69, "Nb": 9.22, "O": 69.28, "Ta": 10.14, "Ti": 7.68}, "how_its_cells_were_made": "The learned potential PET-MAD-S 1.6 cooled 6 melts of about 100 atoms (starting temperature 4000 to 4400 K) at 88 to 96 K/ps, with its pressure corrected to DFT's, to 45% of their starting temperature, and then to 300 K in a few ps. VASP, in r²SCAN+rVV10 without spin, then relaxed each glass's atoms and volume at 0 K. Springs kept the hot anions from pairing. So fast a quench leaves more disorder than a real glass has, and the composition may really crystallise or unmix.", "cell": "Number 1 of 6. One cell's values scatter about the glass's.", "atoms_in_the_cell": {"Ga": 3, "Nb": 9, "O": 68, "Ta": 10, "Ti": 8}, "structure": {"method": "A learned potential's quench, last relaxed in r²SCAN+rVV10 by our DFT code.", "cubic_cell_side_angstrom": 11.284, "positions_angstrom": {"Ga": [[0.02, 8.26, 1.16], [10.4, 1.34, 9.54], [3.7, 9.73, 7.44]], "Nb": [[9.5, 9.21, 3.53], [9.76, 8.14, 7.03], [9.57, 3.86, 2.89], [1.3, 3.79, 8.18], [0.2, 0.01, 1.15], [4.82, 6.61, 0.8], [1.55, 7.5, 6.64], [6.78, 6.56, 4.0], [10.37, 5.2, 6.41]], "O": [[10.01, 4.68, 4.69], [3.89, 1.0, 11.04], [6.51, 2.0, 0.51], [9.8, 8.11, 8.99], [0.68, 6.88, 0.25], [5.81, 3.18, 7.16], [8.27, 2.89, 3.9], [3.36, 8.27, 3.57], [5.93, 6.62, 7.44], [7.01, 1.22, 5.74], [4.3, 5.83, 5.36], [5.77, 10.65, 0.88], [10.46, 1.3, 0.22], [6.03, 1.37, 3.02], [7.91, 8.84, 7.35], [2.46, 3.53, 6.65], [2.68, 4.33, 3.7], [0.91, 5.52, 7.16], [8.02, 5.43, 11.25], [2.11, 1.97, 4.27], [4.81, 8.57, 8.36], [10.05, 5.49, 1.93], [2.73, 8.9, 6.2], [8.7, 2.06, 9.85], [8.42, 7.4, 3.42], [1.36, 0.09, 10.75], [2.96, 11.06, 8.38], [8.48, 10.95, 0.35], [0.75, 1.95, 9.0], [7.02, 5.34, 5.38], [3.0, 6.2, 1.74], [9.54, 9.32, 5.37], [1.56, 4.02, 1.05], [9.19, 8.14, 0.74], [5.44, 4.81, 1.02], [7.87, 9.81, 2.68], [4.15, 8.5, 0.85], [3.74, 2.5, 1.95], [10.9, 9.68, 11.28], [10.87, 8.14, 2.94], [7.54, 5.22, 2.64], [11.15, 2.97, 2.85], [1.44, 9.55, 1.63], [9.06, 6.28, 7.21], [10.74, 3.62, 7.49], [5.39, 1.32, 8.73], [0.3, 8.75, 7.37], [2.69, 7.1, 8.15], [5.4, 10.31, 6.74], [6.68, 7.6, 1.34], [10.41, 10.74, 2.63], [1.85, 6.71, 4.87], [1.29, 4.78, 9.71], [3.88, 11.1, 2.5], [5.14, 3.47, 4.77], [6.17, 3.84, 9.97], [7.48, 9.14, 10.31], [5.65, 6.9, 10.36], [10.89, 7.06, 5.81], [8.64, 3.14, 1.24], [3.46, 6.1, 10.59], [6.36, 8.04, 5.14], [1.49, 1.08, 1.89], [3.07, 2.82, 9.11], [9.81, 10.94, 9.05], [4.38, 4.91, 8.13], [5.14, 6.48, 2.99], [4.03, 1.34, 6.02]], "Ta": [[8.52, 6.46, 1.42], [4.93, 1.13, 1.43], [1.91, 2.86, 2.51], [4.45, 6.7, 8.87], [5.57, 0.94, 6.89], [9.35, 9.5, 10.13], [7.16, 9.49, 0.91], [3.22, 9.41, 2.17], [2.56, 0.98, 9.71], [3.25, 6.22, 3.76]], "Ti": [[6.62, 2.37, 4.34], [8.4, 1.53, 0.22], [6.89, 4.0, 0.34], [3.28, 2.91, 5.18], [4.98, 3.17, 8.84], [5.49, 4.93, 6.4], [6.27, 8.45, 6.92], [1.82, 5.56, 0.1]]}}, "density": {"method": "The volume that VASP's r²SCAN+rVV10 gave after the learned potential's quench.", "known_error": "It was 4% from the measured density (root mean square) in 45 oxide glasses and dense films.", "g_per_cm3": 5.0}, "thermal_conductivity": {"method": "Calculated by the harmonic theory of Allen and Feldman, in r²SCAN+rVV10 without spin, by our plane-wave PAW DFT code. That relaxed the cell's atoms again at its volume, to 0.003 eV/Å, and found its force constants by perturbation theory, at 500 eV and Γ. They were interpolated to 4×4×4 wavevectors, with the long-ranged forces of the Born charges. A mode's diffusivity sums its couplings to the others by the heat flux, and we gave that sum's delta function a Gaussian's standard deviation of 1.2 meV, which is four spacings of the lower half of the modes. The modes have Bose–Einstein statistics, and the structure is frozen at every temperature. Anharmonicity, the long free paths of sound waves, any electrons' heat and a film's interfaces are left out.", "known_error": "It usually reads low, and it failed its check on films. For about 55 bulk oxide glasses at room temperature, it gave a median 0.8 of the measured value, and 0.65 to 1.1 for eight in ten. About a quarter of those were measured as diffusivities, which we multiplied by our own heat capacities. For 19 oxide and nitride films the median was 0.8 too, but that range was 0.5 to 1.6, and it predicted the changes between one laboratory's films no better than assuming none. In–Zn and In–Ga–Zn oxides read 0.45 to 0.75, and no oxide of Hf or Zr could be checked. Other temperatures are nearly unchecked, and the cold values can be much lower still, as Si₃N₄'s was at 100 K.", "at_300_k_w_per_m_k": 0.689, "along_x_y_and_z_at_300_k_w_per_m_k": [0.682, 0.665, 0.72], "by_temperature_w_per_m_k": {"100 K": 0.355, "150 K": 0.482, "200 K": 0.573, "250 K": 0.64, "300 K": 0.689, "400 K": 0.754, "500 K": 0.792, "600 K": 0.815}}, "dielectric_response": {"method": "Perturbation theory in r²SCAN+rVV10 by our DFT code, on a shifted 2×2×2 mesh, with the ions' part from the harmonic modes at Γ. One soft mode can dominate that part in a cell.", "known_error": "These weren't themselves checked against measurements. In 356 oxide cells both constants were a median 2% above those of a method in VASP, whose static constant erred by about 25% against measured oxides. That one was 1.6 to 1.8 times too high for five of nine films with much La or Zr, and only 0.4 to 0.6 of the four highest measured constants, those of Nb₂O₅, SrTa₂O₆, LaLuO₃ and a bismuth borate.", "electronic_dielectric_constant": 4.17, "static_dielectric_constant": 18.3, "mean_born_charges_e": {"Ga": 3.28, "Nb": 6.08, "O": -2.42, "Ta": 6.12, "Ti": 4.84}}, "run_times": ["r²SCAN+rVV10 relaxation, perturbation theory with a field and Allen–Feldman sums in our DFT code (98 atoms): 561 s on 16 vCPUs (AMD EPYC)."]}